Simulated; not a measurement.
{"formula": "C13H14BrNO2S2", "space_group": "P-1", "property": "refractive index and optical absorption", "method": {"name": "r²SCAN+rVV10 by independent particles, moved to HSE06's gap, without excitons, local fields, phonons or spin–orbit coupling", "program": "dft", "known_error": "In our tests on three crystals of molecules or rare-gas atoms the refractive index was 6 to 9% too high, partly because their relaxed cells are denser than the measured ones."}, "notes": ["Local fields, which are strong in a molecule or a molecular ion, would lower the index most along its bonds, and can halve the birefringence, though they hardly changed a carbonate's.", "The onsets rest on HSE06's gap, which is too narrow in such crystals, and leave out excitons, which lower a real edge and so take back much of that error, or reverse it. In our two tests, that gap lay 0.3 and 0.4 eV above the measured edge of absorption.", "Coordinates of k are in the reciprocal axes of the conventional cell.", "The remaining notes are on the crystal's structure and ground state.", "In a crystal of molecules, the gap in r²SCAN+rVV10 was typically 35 to 45% narrower than by G₀W₀ in our tests."], "values": {"refractive_index_at_long_wavelengths": 1.85, "electronic_permittivity": 3.43, "refractive_index_at_589_nm": 1.94, "refractive_index_at_589_nm_by_polarisation": {"at 53° from b": 1.73, "at 19° from c": 1.98, "at 19° from a": 2.08}, "birefringence_at_long_wavelengths": 0.254, "birefringence_at_589_nm": 0.355, "abbe_number": 10, "onset_of_direct_absorption_at_1_per_μm_eV": 3.02, "onset_above_band_gap_eV": 0.02, "onset_of_direct_absorption_at_10_per_μm_eV": 3.1, "direct_absorption_at_589_nm_per_μm": 0, "efficiency_of_an_ideal_solar_cell_0.5_μm_thick_by_direct_absorption_percent": 4.3}, "structure": {"cell": {"a": 8.547, "b": 9.042, "c": 10.802, "alpha": 72.55, "beta": 79.94, "gamma": 61.67}, "sites": [["C", "2i", 0.0138, 0.2255, 0.2546], ["C", "2i", 0.0391, 0.7734, 0.5143], ["C", "2i", 0.067, 0.0878, 0.197], ["C", "2i", 0.0806, 0.345, 0.1992], ["C", "2i", 0.1067, 0.7656, 0.6281], ["C", "2i", 0.1784, 0.0725, 0.0874], ["C", "2i", 0.1757, 0.8123, 0.0898], ["C", "2i", 0.1905, 0.3342, 0.0872], ["C", "2i", 0.2402, 0.1988, 0.0301], ["C", "2i", 0.2685, 0.7664, 0.6207], ["C", "2i", 0.4033, 0.3069, 0.8621], ["C", "2i", 0.395, 0.3348, 0.5032], ["C", "2i", 0.4272, 0.9084, 0.7239], ["H", "2i", 0.0189, 0.9921, 0.2421], ["H", "2i", 0.0309, 0.8678, 0.098], ["H", "2i", 0.2267, 0.7225, 0.0279], ["H", "2i", 0.2346, 0.4332, 0.0451], ["H", "2i", 0.229, 0.7451, 0.1867], ["H", "2i", 0.2901, 0.4308, 0.824], ["H", "2i", 0.318, 0.0259, 0.6736], ["H", "2i", 0.3294, 0.3334, 0.5994], ["H", "2i", 0.3388, 0.2884, 0.4493], ["H", "2i", 0.3738, 0.4667, 0.4536], ["H", "2i", 0.496, 0.2621, 0.7832], ["H", "2i", 0.4722, 0.322, 0.93], ["H", "2i", 0.4393, 0.9231, 0.8178], ["H", "2i", 0.4479, 0.1186, 0.3325], ["O", "2i", 0.2324, 0.9431, 0.0275], ["O", "2i", 0.3464, 0.1766, 0.9224], ["N", "2i", 0.025, 0.2143, 0.5769], ["S", "2i", 0.3691, 0.7307, 0.7616], ["S", "2i", 0.3715, 0.8065, 0.4684], ["Br", "2i", 0.0243, 0.5302, 0.2742]], "relaxed_in": "r²SCAN+rVV10", "starting_structure": "a measured one from the Crystallography Open Database"}, "ground_state": {"method": "r²SCAN+rVV10", "program": "dft", "energy_above_hull_meV_per_atom": 286, "magnetic_order": "none"}, "notes_on_the_results": {"notes": ["Every transition is moved up by 0.76 eV, which makes the least direct gap 3.02 eV, as in HSE06. That is also its band gap, to within 0.02 eV.", "The transition across r²SCAN+rVV10's least direct gap, at the zone-boundary point k = (0.5, 0, 0.5), is weak: its Kane energy 2|p|²/m is 0.46 eV, as a mean over polarisations. The first transition at that point whose mean Kane energy is 1 eV or more lies 0.59 eV higher. But absorption is strong just above that gap, so the transition across the least direct gap doesn't describe the edge.", "Some polarisation reaches 1 per μm at 3.02 eV, and at 4.44 eV all of them do, a spread of 1.42 eV. The first polarisation lies at 15° from a and the last at 55° from b, 79° apart.", "Up to 10 eV, the mean ε₂, smoothed by 0.1 eV, has 5 peaks, of which the lowest in energy and the most prominent are 1.9 at 3.6 eV, 2.5 at 4.6 eV, 2.5 at 4.9 eV and 2.6 at 5.5 eV.", "Sunlight (AM1.5G) offers 1.8 mA/cm² above the band gap of 3.01 eV, of which a film 500 nm thick on a mirror, with no reflection at its front, absorbs 1.7. With only the radiative loss of a perfect absorber with that gap, a film's efficiency would be 4.3%.", "The remaining notes are on the crystal's structure and ground state.", "Its volume ends 8% smaller than in the measured structure from which it began. The calculation leaves out thermal and zero-point expansion."]}, "run_times": {"this_property": ["HSE06 single point with band energies (66 atoms, 18 k-points, bands at 7 k-points): 50 s on 32 vCPUs (Intel Xeon).", "r²SCAN+rVV10 single point with independent-particle optics (66 atoms, 36 k-points, 267 bands, k·p interpolation between the k-points): 2.0 min on 16 vCPUs (Intel Xeon).", "r²SCAN+rVV10 single point with independent-particle optics (66 atoms, 36 k-points, 1 k-point for the optics, 87 empty bands): 1.8 min on 16 vCPUs (Intel Xeon).", "Together these used 87 vCPU-minutes."]}}